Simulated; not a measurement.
{"formula": "Sr3Pa2MgP6", "space_group": "C2/m", "property": "electric field gradients and quadrupole couplings", "method": {"name": "r²SCAN+rVV10", "program": "dft", "known_error": "In our tests on 74 crystals, 83 quadrupole couplings of various elements lay typically 10% from the measured ones, and within 25% four times in five, though small ones can be far off."}, "notes": ["The gradients are for atoms at rest. Vzz is the tensor's principal value of largest size. A coupling is the size of eQVzz/h, for the isotope's tabulated quadrupole moment Q (Stone, IAEA, INDC(NDS)-0833, 2021). A site's number counts its element's sites in the structure's order. The gradients are calculated with harder PAW data than usual, which can change the gradients at elements other than Pa by about a tenth.", "Spin–orbit coupling is left out, which can move the gradients at and beside Pa. In our tests it moved some heavy elements' by next to nothing, and Bi's in Bi₂Se₃ by over half.", "The remaining notes are on the crystal's structure and ground state.", "Few compounds of Pa have been made, so a missing competing phase is likelier than usual.", "The gap in r²SCAN+rVV10 is typically 20 to 30% too narrow, by our tests."], "structure": {"cell": {"a": 7.113, "b": 12.317, "c": 7.289, "beta": 108.88}, "sites": [["Sr", "2a", 0, 0, 0], ["Sr", "4g", 0, 0.3368, 0], ["Pa", "4h", 0, 0.1674, 0.5], ["Mg", "2d", 0, 0.5, 0.5], ["P", "4i", 0.2285, 0, 0.7147], ["P", "8j", 0.2437, 0.3282, 0.7155]], "relaxed_in": "r²SCAN+rVV10", "starting_structure": "a calculated one from the Alexandria database"}, "values": {"sites": {"Sr1": {"Vzz_1e21_V_per_m2": -3.81, "asymmetry": 0.29, "isotope": "87Sr", "quadrupole_coupling_size_MHz": 28.1, "highest_NQR_line_MHz": 4.65}, "Sr2": {"Vzz_1e21_V_per_m2": -3.06, "asymmetry": 0.06, "isotope": "87Sr", "quadrupole_coupling_size_MHz": 22.5, "highest_NQR_line_MHz": 3.76}, "Pa": {"Vzz_1e21_V_per_m2": 8.12, "asymmetry": 0.14, "Vzz_axis": "at 57° to its shortest bond (to P)"}, "Mg": {"Vzz_1e21_V_per_m2": 0.174, "asymmetry": 0.18, "isotope": "25Mg", "quadrupole_coupling_size_MHz": 0.839, "highest_NQR_line_MHz": 0.25}, "P1": {"Vzz_1e21_V_per_m2": 2.23, "asymmetry": 0.65}, "P2": {"Vzz_1e21_V_per_m2": 2.43, "asymmetry": 0.61}}}, "ground_state": {"method": "r²SCAN+rVV10", "program": "dft", "energy_above_hull_meV_per_atom": 46, "magnetic_order": "none"}, "run_times": {"this_property": ["r²SCAN+rVV10 single point with electric field gradients (12 atoms, 135 k-points, 800 eV cutoff): 67 s on 16 vCPUs (Intel Xeon)."]}}